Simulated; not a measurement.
{"fragment": "NH2N", "formula": "H2N2", "face": "TiN(100)", "about": "Part of a network of reactions for the thermal atomic layer deposition of TiN on itself. The slab was cut from the crystal at rev-vdW-DF2's lattice (a = 4.230 Å), and is 6.4 Å thick, with its lowest 50% of atoms held and N and Ti outermost. In rev-vdW-DF2 it had the lowest surface energy of 6 endings with the film's own formula, of 6 low-index faces that aren't polar, each in its smallest cell. In rev-vdW-DF2's tests of this slab with Cl, CO and an adatom, a finer k-mesh than the energies' moved an energy of adsorption by up to 0.03 eV (1.4%), a wider cell (where the site was the same) by 0.010 eV (0.5%), and more held layers by 0.12 eV (6.2%), where the percentages are of those energies' mean size. Its low work function can bring the program's warning of density in the vacuum, but 7.5 Å more vacuum moved the energies of NH₃, NH₂ and Br by under 0.001 eV (0.1% of their binding). Vibrations are taken on a rigid slab, so by the reduced mass the stretch of a bond to one of its N, other than H's, can be a quarter or more too low.", "method": "Plane-wave PAW DFT. rev-vdW-DF2 made the structures and vibrations, from starts that learned potentials proposed, and r²SCAN+rVV10, optB88-vdW and RPBE are single points on those structures. optB88-vdW is close kin to rev-vdW-DF2, so their agreement shows little, and RPBE has no dispersion, so it binds large fragments too weakly. A star marks what is adsorbed. Each fragment is alone in its cell on a clean face, where a film that grows is crowded and rough. Energies are electronic, with no zero-point energy unless they say so. The slab is Ti48N48, with its lowest 48 atoms held, in a cell of 1.07 nm² by 22.5 Å, with a dipole correction. Its k-mesh is 2×2 shifted for structures and 3×3 for energies, which are extrapolated from a Gaussian smearing of 0.2 eV. Each energy had a search for lower electronic states. rev-vdW-DF2's also tested for a magnet, and the other methods have spin only where it found one. Free molecules and solids were relaxed in rev-vdW-DF2 too, in cells and meshes of their own, and each method has one cutoff for them and the slab. Atoms count as bonded within 1.22 times the sum of their covalent radii plus 0.1 Å, and hollows of different stacking aren't told apart. Wavenumbers are with the slab held still, so by the reduced mass the stretch of a bond to one of its atoms is too low, by up to about half where that atom is much the lighter.", "search": "The learned potential PET-MAD relaxed 40 starts, which were made by docking it at random sites. It then tried 16 changes to the lowest. Another learned potential relaxed 96 more starts. DFT relaxed 2 of the proposed structures.", "known_errors": ["Against 9 binding energies of H, O and small molecules on Ru, Rh and Ir, derived from measurements, the mean absolute error was 0.33 eV (29% of the mean size) in rev-vdW-DF2, 0.49 (43%) in r²SCAN+rVV10, 0.33 (29%) in optB88-vdW and 0.29 (25%) in RPBE. In rev-vdW-DF2, all of them were too strong. RPBE's error is mostly that of NH₃ and two alkanes, which it binds too weakly or not at all. In rev-vdW-DF2, 7 differences between them of over 0.2 eV (0.61 on average) were 25% off, and 100% had the right sign. So rev-vdW-DF2 missed our pass mark (0.2 eV and 25%, with differences under 50% off and 85% right in sign). Trends between faces are barely tested. No measured case had a halogen, a precursor or a large ligand, or was on Mo or a compound.", "A random 75 early fragments were searched again, about three times as hard and from another seed. In rev-vdW-DF2 that found a state over 0.1 eV lower (3% of a mean formation energy) in 6 of them, by at most 0.8 eV. The larger ones among them had had about 50 to 65 starts on PET-MAD, where later ones have 112."], "formation_energy_eV": {"reaction": "2 NH3(g) → NH2N* + 2 H2(g)", "rev-vdW-DF2": 1.89, "r²SCAN+rVV10": 1.88, "optB88-vdW": 1.7, "RPBE": 2.55, "range": "0.85 eV, 42% of their mean size (0.19 eV without RPBE)", "signs": "agree"}, "in_rev-vdW-DF2": {"bonded": "N to 1 Ti (×2)", "bonds_to_the_slab_Å": {"N1–Ti(s)": [1.79], "N2–Ti(s)": [2.33]}, "own_bonds_Å": {"N1–N2": 1.43, "N2–H3": 1.03, "N2–H4": 1.03}, "bader_charge_e": -0.78, "bader_charges_e": {"N1": -0.75, "N2": -0.72, "H3": 0.34, "H4": 0.34}, "work_function_eV": {"clean": 3.17, "with_it": 3.29}, "d_band_centre_of_the_bonded_atoms_when_clean_eV": 0.79, "largest_move_of_a_slab_atom_Å": 0.43, "wavenumbers_cm-1": "127 205 234 309 456 551 911 1112 1153 1544 3244 3305", "poses_and_their_eV_above_it_on_the_structures_mesh": [["N to 1 Ti (×2)", 0.0], ["N to 1 Ti", 0.15]], "structure_Å": "N1 0.00 0.00 1.93; N2 1.18 -0.78 2.14; H3 0.94 -1.61 2.71; H4 1.85 -0.25 2.70; Ti(s) -0.59 0.39 0.28; Ti(s) 1.87 -1.25 -0.04"}, "run_times": ["a search for a fragment's poses with the learned potential PET-MAD (100 atoms): 202 s on 16 vCPUs (Intel Xeon).", "relaxations with a learned potential, and not DFT (100 atoms): 17 s on one shared H100.", "rev-vdW-DF2 relaxation of a slab, 3 runs (96 to 100 atoms): 72 to 180 s each on 16 vCPUs (AMD EPYC, Intel Xeon).", "rev-vdW-DF2 single point on a slab, with a search for lower electronic states, 3 runs (96 to 100 atoms): 50 to 317 s each on 16 vCPUs (AMD EPYC, Intel Xeon).", "r²SCAN+rVV10 single point on a slab, with a search for lower electronic states, 2 runs (96 to 100 atoms): 131 to 438 s each on 16 vCPUs (AMD EPYC, Intel Xeon).", "optB88-vdW single point on a slab, with a search for lower electronic states, 2 runs (96 to 100 atoms): 55 to 105 s each on 16 vCPUs (AMD EPYC, Intel Xeon).", "RPBE single point on a slab, with a search for lower electronic states, 2 runs (96 to 100 atoms): 47 to 77 s each on 16 vCPUs (AMD EPYC, Intel Xeon).", "rev-vdW-DF2 force constants of an adsorbate by finite differences in the DFT code (100 atoms): 1,061 s on 16 vCPUs (Intel Xeon)."]}